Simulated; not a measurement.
{"formula": "Cu4SnP10", "space_group": "R3m", "property": "phonon spectrum", "method": {"name": "harmonic phonons by finite displacements in r²SCAN", "program": "The DFT code for the forces and phonopy 4.13 for the interpolation, with our own scripts for the force constants and sums", "known_error": "In our tests of r²SCAN on insulators without moments, the highest optical frequency at Γ, without any longitudinal shift, was typically 1.3% from the measured one (91 crystals) and the entropy at 298 K 1.2% (62), with nine in ten within about 6 and 4%, but one soft polar mode was 30% too low."}, "notes": ["The force constants are from frozen waves at 4 distinct wavevectors, on a superlattice that is at least 14 Å across.", "The LO–TO splitting is from Born charges and ε∞ found by perturbation theory with r²SCAN.", "The sums over the modes are given whether or not the crystal survives to each temperature, and leave out anharmonicity and thermal expansion.", "An instability between the calculated wavevectors could be missed, as could a weak one to a uniform strain.", "The Debye temperature is that of a Debye spectrum with the same mean frequency, and can lie far from the usual one, which rests on the sound waves.", "The dispersion's lines are in the reciprocal axes of the conventional cell, and run from Γ up to the wave that doubles the primitive cell. A point with * is interpolated, which is least sure for the lowest branches, and can make a real mode imaginary. At ζ = 0 the longitudinal modes have their shift for that direction.", "Wavevectors q are in the reciprocal axes of the conventional cell.", "The values leave out spin–orbit coupling."], "values": {"has_imaginary_modes": false, "highest_frequency_cm-1": 504, "optical_frequencies_at_gamma_cm-1": [68, 72, 72, 84, 84, 92, 101, 103, 103, 123, 123, 133, 139, 139, 147, 209, 209, 238, 263, 263, 301, 301, 315, 325, 325, 338, 339, 376, 376, 413, 428, 428, 437, 443, 466, 469, 469, 481, 481, 491, 491, 494], "frequencies_at_zone_boundary_cm-1": {"q = (1/2, 0, 1/2)": [47, 52, 65, 68, 73, 82, 94, 101, 109, 117, 126, 132, 139, 151, 158, 162, 182, 182, 202, 202, 229, 251, 255, 296, 300, 313, 321, 321, 323, 335, 362, 375, 397, 400, 407, 418, 422, 463, 467, 470, 482, 483, 488, 492, 501], "q = (0, 1/2, 1)": [49, 54, 70, 73, 87, 96, 100, 110, 119, 125, 125, 144, 151, 160, 167, 174, 182, 186, 197, 200, 222, 250, 251, 296, 296, 311, 317, 320, 323, 334, 360, 365, 383, 398, 406, 410, 418, 455, 468, 473, 475, 482, 492, 492, 503], "q = (0, 0, 3/2)": [54, 54, 66, 66, 72, 92, 103, 103, 113, 113, 115, 147, 148, 148, 159, 165, 184, 184, 204, 204, 214, 255, 255, 294, 294, 313, 319, 319, 337, 339, 360, 360, 394, 406, 410, 410, 430, 463, 465, 465, 479, 479, 495, 495, 504]}, "dispersion_cm-1": {"(ζ, 0, 0)": {"ζ = 0": [0, 0, 0, 68, 72, 73, 85, 87, 92, 101, 103, 103, 123, 123, 133, 139, 139, 147, 209, 210, 238, 263, 263, 301, 301, 315, 325, 325, 338, 339, 376, 377, 413, 428, 428, 437, 443, 466, 469, 469, 481, 481, 491, 491, 494], "ζ = 3/4*": [53, 55, 65, 67, 80, 90, 93, 110, 116, 126, 127, 135, 143, 145, 151, 156, 171, 181, 203, 204, 225, 254, 256, 295, 297, 313, 320, 321, 331, 336, 361, 367, 396, 403, 410, 415, 425, 462, 465, 468, 479, 481, 492, 496, 499], "ζ = 3/2": [49, 54, 70, 73, 87, 96, 100, 110, 119, 125, 125, 144, 151, 160, 167, 174, 182, 186, 197, 200, 222, 250, 251, 296, 296, 311, 317, 320, 323, 334, 360, 365, 383, 398, 406, 410, 418, 455, 468, 473, 475, 482, 492, 492, 503]}, "(ζ, ζ, 0)": {"ζ = 0": [0, 0, 0, 68, 72, 73, 85, 87, 92, 101, 103, 103, 123, 123, 133, 139, 139, 147, 209, 210, 238, 263, 263, 301, 301, 315, 325, 325, 338, 339, 376, 377, 413, 428, 428, 437, 443, 466, 469, 469, 481, 481, 491, 491, 494], "ζ = 1/3*": [47, 53, 65, 80, 86, 96, 99, 111, 119, 129, 131, 138, 143, 154, 158, 163, 178, 188, 196, 205, 225, 247, 255, 296, 298, 312, 317, 320, 323, 334, 363, 368, 387, 398, 408, 410, 418, 460, 466, 473, 479, 482, 489, 495, 500], "ζ = 1/2": [49, 54, 70, 73, 87, 96, 100, 110, 119, 125, 125, 144, 151, 160, 167, 174, 182, 186, 197, 200, 222, 250, 251, 296, 296, 311, 317, 320, 323, 334, 360, 365, 383, 398, 406, 410, 418, 455, 468, 473, 475, 482, 492, 492, 503]}, "(0, 0, ζ)": {"ζ = 0": [0, 0, 0, 71, 72, 72, 85, 85, 92, 102, 103, 103, 123, 123, 134, 139, 139, 147, 209, 209, 238, 263, 263, 301, 301, 315, 325, 325, 338, 339, 376, 376, 413, 428, 428, 437, 443, 466, 469, 469, 481, 481, 491, 491, 494], "ζ = 3/4*": [43, 43, 64, 66, 66, 89, 91, 91, 103, 117, 120, 120, 130, 130, 146, 148, 157, 157, 208, 208, 231, 260, 260, 298, 298, 313, 322, 322, 338, 338, 368, 368, 409, 416, 419, 419, 436, 465, 468, 468, 478, 478, 494, 494, 500], "ζ = 3/2": [54, 54, 66, 66, 72, 92, 103, 103, 113, 113, 115, 147, 148, 148, 159, 165, 184, 184, 204, 204, 214, 255, 255, 294, 294, 313, 319, 319, 337, 339, 360, 360, 394, 406, 410, 410, 430, 463, 465, 465, 479, 479, 495, 495, 504]}}, "density_of_states": {"bin_width_cm-1": 40, "percent_of_modes": [0, 9, 11, 14, 6, 6, 4, 8, 8, 7, 9, 9, 9]}, "mean_frequency_cm-1": 267, "mean_frequency_by_element_cm-1": {"Cu": 151, "Sn": 94, "P": 331}, "debye_temperature_of_the_mean_frequency_K": 513, "widest_gap_cm-1": 31, "branch_groups": [{"branches": 18, "range_cm-1": [0, 189], "kinetic_energy_percent": {"Cu": 52, "P": 33, "Sn": 16}}, {"branches": 3, "range_cm-1": [196, 238], "kinetic_energy_percent": {"P": 69, "Cu": 27}}, {"branches": 2, "range_cm-1": [247, 263], "kinetic_energy_percent": {"P": 75, "Cu": 24}}, {"branches": 2, "range_cm-1": [294, 301], "kinetic_energy_percent": {"P": 84, "Cu": 16}}, {"branches": 5, "range_cm-1": [311, 339], "kinetic_energy_percent": {"P": 86, "Cu": 14}}, {"branches": 7, "range_cm-1": [359, 443], "kinetic_energy_percent": {"P": 94}}, {"branches": 8, "range_cm-1": [455, 504], "kinetic_energy_percent": {"P": 100}}], "zero_point_energy_meV_per_atom": 49.7, "vibrational_free_energy_meV_per_atom": {"50 K": 49, "100 K": 47, "200 K": 33, "298 K": 11, "600 K": -96, "1000 K": -296}, "vibrational_entropy_J_per_K_mol_atoms": {"50 K": 2.5, "100 K": 7.8, "200 K": 17.7, "298 K": 25.6, "600 K": 41.5, "1000 K": 53.9}, "isochoric_heat_capacity_J_per_K_mol_atoms": {"50 K": 4.9, "100 K": 10.6, "200 K": 18.0, "298 K": 21.2, "600 K": 23.9, "1000 K": 24.6}, "isochoric_specific_heat_at_298_K_J_per_g_K": 0.465, "mean_on_site_force_constant_N_per_m": {"Cu": 113, "Sn": 76, "P": 230}, "rms_displacement_along_one_axis_at_298_K_Å": {"Cu": 0.113, "Sn": 0.101, "P": 0.079}, "rms_displacement_along_one_axis_at_0_K_Å": {"Cu": 0.049, "Sn": 0.042, "P": 0.046}, "rms_displacement_by_axis_at_298_K_Å": {"Cu": {"c": 0.092, "perpendicular to c": 0.122}, "Sn": {"c": 0.104, "perpendicular to c": 0.099}, "P": {"c": 0.076, "perpendicular to c": 0.08}}}, "structure": {"cell": {"a": 7.276, "c": 17.762}, "sites": [["Cu", "3a", 0, 0, 0], ["Cu", "9b", 0.1632, 0.8368, 0.2067], ["Sn", "3a", 0, 0, 0.4279], ["P", "3a", 0, 0, 0.873], ["P", "9b", 0.1631, 0.8369, 0.832], ["P", "9b", 0.1647, 0.8353, 0.7092], ["P", "9b", 0.1713, 0.8287, 0.3326]], "relaxed_in": "r²SCAN", "starting_structure": "a calculated one from the Materials Project"}, "ground_state": {"method": "r²SCAN", "program": "dft", "energy_above_hull_meV_per_atom": 0, "magnetic_order": "none"}, "notes_on_the_results": {"notes": ["The optical frequencies at Γ are without the shift of the longitudinal modes, which takes none above the highest.", "The zone's boundary is listed only where a wave doubles the cell. The softest mode there has 76% of its kinetic energy on Cu and 16% on Sn. Cu moves furthest.", "The remaining notes are on the crystal's structure and ground state.", "At its size, the gap in r²SCAN is typically 20 to 40% too narrow, by our tests, and can be under half the real one."]}, "run_times": {"this_property": ["r²SCAN single point (15 atoms, 6×6×6 k-mesh): 37 s on 4 vCPUs (AMD EPYC).", "r²SCAN single point, 85 runs: from 19 s (15 atoms, 6×6×6 k-mesh) to 1.8 min (30 atoms, 108 k-points) on 16 vCPUs, summing to 65 min.", "r²SCAN DFPT permittivity and Born charges with their ground state (15 atoms, 108 k-points, 6×6×6 k-mesh for the density and further k-points of its own for the field's response): 98 s on 16 vCPUs (AMD EPYC).", "phonopy, phonon spectrum and thermal properties from given force constants (15 atoms): 4 s on 4 vCPUs (Intel Xeon).", "phonopy, phonon density of states from given force constants (15 atoms): 1 s on 4 vCPUs (Intel Xeon).", "phonopy, phonon dispersion from given force constants (15 atoms): 2 s on 4 vCPUs (Intel Xeon).", "Together these used 18 vCPU-hours."]}}